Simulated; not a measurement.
{"formula": "LaMgPtAl", "space_group": "C2/m", "property": "relaxed structure and formation energy", "method": {"name": "r²SCAN", "program": "dft", "known_error": "On alloys and other crystals with few anions or none in our tests, it missed measured formation enthalpies by 0.05 eV per atom and volumes by 1.5% on average. Its competing phases and elements may have used any of our builds. Put on one zero, their energies agreed within 0.13 meV per atom in nine of ten, but about one magnetic run in fifty ended in another state."}, "notes": ["A learned potential took the relaxation's first steps, and DFT finished it. No distortion of lower symmetry was looked for, except any that an order of spins or orbitals brings, so the crystal may be unstable against one.", "The values with spin–orbit coupling rest on a further run, with no atom moved. All the others leave it out.", "The hull is built from a list of measured and predicted phases of these elements, in the same method. Most of those were relaxed by a learned potential and then loosely by DFT, which in a few left the potential's cell as it was.", "In our tests the cohesive energies of 22 transition metals missed by 0.4 eV per atom on average, and a compound carries its elements' errors in proportion.", "The states at the Fermi level are averaged over about 0.1 eV.", "The formation energy is relative to double hcp La, hcp Mg, fcc Pt and fcc Al.", "Our list of phases has no other structure of this formula, so none was compared."], "values": {"formation_energy_eV_per_atom": -0.857, "energy_above_hull_meV_per_atom": 29, "cohesive_energy_eV_per_atom": 4.59, "band_gap_eV": 0.0, "states_at_fermi_level_per_eV_per_atom": 0.57, "unenhanced_sommerfeld_coefficient_mJ_per_K2_per_mol_of_atoms": 1.35, "density_g_per_cm3": 7.15, "volume_Å3_per_atom": 22.36, "magnetic_order": "none", "formation_energy_with_spin_orbit_eV_per_atom": -0.851, "band_gap_with_spin_orbit_eV": 0.0, "states_at_fermi_level_with_spin_orbit_per_eV_per_atom": 0.56, "dimensions_of_bonding": 3, "is_polar": false, "nearest_neighbours_Å": {"Pt–Al": 2.55, "Mg–Pt": 2.82, "La–Pt": 2.97}, "neighbours": {"La": "3 Pt (1 at 2.97 and 2 at 3.20 Å), 5 Al (1 at 3.25, 2 at 3.36 and 2 at 3.50 Å), 5 Mg (1 at 3.42, 2 at 3.46 and 2 at 3.55 Å) and 1 La at 3.87 Å", "Mg": "3 Pt (1 at 2.82 and 2 at 2.83 Å), 1 Al at 2.98 Å, 3 Mg (2 at 3.04 and 1 at 3.48 Å) and 5 La (1 at 3.42, 2 at 3.46 and 2 at 3.55 Å)", "Pt": "3 Al (1 at 2.55 and 2 at 2.61 Å), 3 Mg (1 at 2.82 and 2 at 2.83 Å) and 3 La (1 at 2.97 and 2 at 3.20 Å)", "Al": "3 Pt (1 at 2.55 and 2 at 2.61 Å), 1 Mg at 2.98 Å, 2 Al at 2.99 Å and 5 La (1 at 3.25, 2 at 3.36 and 2 at 3.50 Å)"}, "lowest_mixture_of_other_formulas": [{"formula": "LaPtAl2", "space_group": "Cmcm", "share_of_atoms": 0.5, "formation_energy_eV_per_atom": -1.019, "structure_is_by_analogy": true}, {"formula": "LaMg2Pt", "space_group": "Cmcm", "share_of_atoms": 0.5, "formation_energy_eV_per_atom": -0.753, "structure_is_by_analogy": true}], "energy_above_that_mixture_meV_per_atom": 29}, "structure": {"cell": {"a": 10.629, "b": 4.357, "c": 7.727, "beta": 90.24}, "sites": [["La", "4i", 0.058, 0, 0.2633], ["Mg", "4i", 0.3414, 0, 0.0548], ["Pt", "4i", 0.2212, 0, 0.7286], ["Al", "4i", 0.3357, 0, 0.4399]], "relaxed_in": "r²SCAN", "before_relaxation": {"source": "a calculated one from the Open Quantum Materials Database", "space_group": "C2/m", "cell": {"a": 10.508, "b": 4.373, "c": 7.795, "beta": 90.67}, "sites": [["La", "4i", 0.0602, 0, 0.2632], ["Mg", "4i", 0.344, 0, 0.0544], ["Pt", "4i", 0.2216, 0, 0.7276], ["Al", "4i", 0.3421, 0, 0.4405]]}}, "notes_on_the_results": {"notes": ["No lower state came from starting with parallel or opposed spins."]}, "run_times": {"relaxation_and_ground_state": ["The learned potential PET-MAD, first guess at the structure, which DFT may not use (8 atoms): 8 s on 4 vCPUs (AMD EPYC).", "r²SCAN single point, 8 runs (8 atoms): from 12 s (200 k-points, light settings) to 59 s (200 k-points, spin-polarised, light settings) on 4 vCPUs (Intel Xeon), summing to 4.3 min.", "r²SCAN single point, 5 runs: from 13 s (8 atoms, 540 k-points) to 27 s (16 atoms, 100 k-points, spin-polarised, light settings) on 16 vCPUs, summing to 92 s.", "r²SCAN relaxation (8 atoms, 225 k-points, 6 steps): 18 s on 16 vCPUs (Intel Xeon).", "r²SCAN single point with band energies (8 atoms, 240 k-points, bands at 377 k-points): 24 s on 16 vCPUs (Intel Xeon).", "r²SCAN single point with density of states (8 atoms, 108 k-points, 864-point k-mesh for the density of states): 10 s on 16 vCPUs (Intel Xeon).", "r²SCAN+SOC single point with density of states (8 atoms, 108 k-points, 864-point k-mesh for the density of states): 35 s on 16 vCPUs (Intel Xeon).", "Together these used 66 vCPU-minutes."]}}